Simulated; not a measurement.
{"formula": "PbSn3Te4", "space_group": "Cmmm", "property": "vacancy", "of": {"defect": "Pb vacancy", "charge": 0}, "method": {"name": "r²SCAN+rVV10 supercell, relaxed in a fixed cell", "program": "dft", "known_error": "In 25 pure metals the vacancy's energy was 0.3 eV from the measured one on average and up to 1.1 eV off, and five vacancies other than O's in compounds with a gap were 0.2 to 1.1 eV too low; no alloy or metallic compound was checked, and of magnetic compounds only two oxides, whose O vacancies were 0.3 and 0.9 eV too high."}, "notes": ["Only the neutral defect was calculated, though in a crystal with a gap a charged one may cost less.", "The values leave out spin–orbit coupling.", "The remaining notes are on the crystal's structure and ground state.", "Without spin–orbit coupling, the gap in r²SCAN+rVV10 of a compound of Pb, Bi or Po can be far wider than the real one, as it is in PbTe and Bi₂Te₃.", "With spin–orbit coupling a gap in r²SCAN+rVV10 is usually too narrow, so it needn't be nearer the real one than the gap without."], "structure": {"cell": {"a": 9.016, "b": 12.749, "c": 4.507}, "sites": [["Pb", "2a", 0, 0, 0], ["Sn", "2b", 0.5, 0, 0], ["Sn", "4f", 0.25, 0.25, 0.5], ["Te", "4h", 0.2554, 0, 0.5], ["Te", "4i", 0, 0.2526, 0]], "relaxed_in": "r²SCAN+rVV10", "starting_structure": "a calculated one from the Alexandria database"}, "values": {"formation_energy_with_its_atom_put_in_its_element_eV": null, "element_as": null, "change_of_net_moment_muB": null}, "ground_state": {"method": "r²SCAN+rVV10", "program": "dft", "energy_above_hull_meV_per_atom": 5, "magnetic_order": "none"}, "notes_on_the_results": {"notes": ["Its energy isn't settled. The electrons or holes that it frees crowd the bands of so small a supercell, which can make its energy far too high. In a supercell of 64 atoms that repeats every 12.7 Å, the calculation gave 0.25 eV for the vacancy, against fcc Pb (space group Fm-3m). That is after 1.08 eV was taken off, by an estimate, for electrons or holes that crowd the bands. A lone vacancy's energy in this crystal may be very different, so nothing here counts as a value. A learned potential (PET-OMat) gave DFT its first guess. Three further starting structures for DFT had a new bond between two of the vacancy's anions. One of those gave the lowest form, though those anions moved apart again."]}, "run_times": {"this_property": ["The learned potential PET-OMat, relaxations of a supercell with a vacancy (63 atoms, 1 defect position): 38 s on 16 vCPUs (AMD EPYC).", "r²SCAN+rVV10 relaxation in a fixed cell, 5 runs (4 k-points): from 36 s (63 atoms, 4 steps) to 79 s (63 atoms, 9 steps) on 16 vCPUs (AMD EPYC), summing to 5.2 min.", "r²SCAN+rVV10 single point, 12 runs: from 22 s (63 atoms, 4 k-points) to 3.1 min (64 atoms, 3×3×3 k-mesh) on 16 vCPUs (AMD EPYC), summing to 14 min.", "r²SCAN+rVV10 single point, 2 runs (8 atoms): 9 s (32 k-points) and 15 s (216 k-points) on 4 vCPUs (AMD EPYC).", "Together these used 5.4 vCPU-hours.", "Its runs, timed or not, include those on the perfect crystal, but not any shared ones behind its element's energy."]}}